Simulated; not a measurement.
{"formula": "InMo3Se3", "space_group": "P6_3/m", "property": "Seebeck coefficient against doping and temperature", "of": {"carriers": "holes"}, "method": {"name": "Boltzmann equation at a constant relaxation time, on r²SCAN's bands with spin–orbit coupling", "program": "The DFT code and BoltzTraP2 26.3.1", "known_error": "In our tests on six undoped semimetals at 300 K, it had the wrong sign in four, and missed the measured coefficients by 9 to 177 μV/K. In later tests with the DFT code on ScAs and WSi₂, whose bands overlap by over 1 eV, it had the right signs, and missed their small coefficients by up to 7 μV/K. Our only test on a doped crystal whose bands overlap by over 0.1 eV in r²SCAN was Cu₃SbSe₄, which is really a semiconductor, and there it missed measured coefficients by up to 340 μV/K."}, "notes": ["BoltzTraP2 interpolated the bands from 410 k-points that symmetry leaves distinct, and misses further points near the edges by about 8 meV.", "Each mass is that of one parabolic band with as many holes and the same conductivity or Seebeck coefficient. Those are of the holes alone, and count the undoped crystal's own among them. The Seebeck mass is null where no such band was found.", "While one sign of carrier conducts, the coefficient depends on how the relaxation time changes with energy, and not on its length. The second set of values has scattering in proportion to the density of states, which in doped crystals missed measurements by more, nearly always falling short, and sometimes had the wrong sign. Among undoped semimetals it had the measured sign in CoSi, NbP, NbAs, TaAs and ScAs, but on r²SCAN's bands not in Fe₂VAl.", "Doping only moves the Fermi level in the static crystal's bands, which is crude at 10²¹ per cm³. Phonon drag and polarons are left out, and whether the crystal can be so doped or so heated isn't calculated."], "caution": "Some of these results are doubtful; see the notes after them.", "structure": {"cell": {"a": 9.049, "c": 4.494}, "sites": [["In", "2c", "1/3", "2/3", 0.25], ["Mo", "6h", 0.0324, 0.182, 0.25], ["Se", "6h", 0.3642, 0.2972, 0.25]], "relaxed_in": "r²SCAN", "starting_structure": "a calculated one from the Materials Project"}, "values": {"net_doping_per_cm3": [1e+18, 1e+19, 1e+20, 1e+21], "seebeck_coefficient_microvolt_per_K": {"300 K": [13, 16, 7, -13], "600 K": [2, 2, 0, -18], "900 K": [-3, -3, -5, -18]}, "seebeck_coefficient_with_scattering_by_density_of_states_microvolt_per_K": {"300 K": [8, 13, 20, -25], "600 K": [1, 1, 2, -35], "900 K": [4, 3, -1, -35]}, "seebeck_coefficient_by_axis_microvolt_per_K": {"a": {"300 K": [-4, -5, -23, 3], "600 K": [-34, -34, -31, 8], "900 K": [-103, -101, -77, 31]}, "c": {"300 K": [13, 17, 7, -13], "600 K": [2, 2, 0, -18], "900 K": [-2, -2, -4, -18]}}, "conductivity_over_relaxation_time_1e18_per_ohm_m_s": {"300 K": [58, 59, 73, 56], "600 K": [65, 65, 66, 56], "900 K": [65, 65, 65, 56]}, "conductivity_over_relaxation_time_by_axis_1e18_per_ohm_m_s": {"a": {"300 K": [0.52, 0.51, 0.46, 0.33], "600 K": [0.51, 0.5, 0.45, 0.35], "900 K": [0.57, 0.57, 0.5, 0.38]}, "c": {"300 K": [170, 180, 220, 170], "600 K": [190, 190, 200, 170], "900 K": [190, 190, 190, 170]}}, "undoped_seebeck_coefficient_microvolt_per_K": {"300 K": 13, "600 K": 2, "900 K": -3}, "undoped_seebeck_coefficient_with_scattering_by_density_of_states_microvolt_per_K": {"300 K": 7, "600 K": 1, "900 K": 4}, "undoped_seebeck_coefficient_by_axis_microvolt_per_K": {"a": {"300 K": -3, "600 K": -34, "900 K": -103}, "c": {"300 K": 13, "600 K": 2, "900 K": -2}}, "undoped_conductivity_over_relaxation_time_1e18_per_ohm_m_s": {"300 K": 58, "600 K": 65, "900 K": 65}, "undoped_conductivity_over_relaxation_time_by_axis_1e18_per_ohm_m_s": {"a": {"300 K": 0.52, "600 K": 0.51, "900 K": 0.57}, "c": {"300 K": 170, "600 K": 190, "900 K": 190}}, "undoped_carriers_of_each_sign_per_cm3": {"300 K": 4.9e+19, "600 K": 7.2e+19, "900 K": 1.1e+20}, "fermi_level_below_the_valence_band_top_eV": {"300 K": [0.02, 0.02, 0.07, 0.62], "600 K": [0.02, 0.02, 0.08, 0.61], "900 K": [0.03, 0.04, 0.08, 0.61]}, "conductivity_mass_in_electron_masses": {"300 K": [0.045, 0.045, 0.051, 0.5], "600 K": [0.061, 0.062, 0.075, 0.5], "900 K": [0.088, 0.089, 0.1, 0.5]}, "seebeck_mass_in_electron_masses": {"300 K": [0.61, 0.6, 0.26, null], "600 K": [0.37, 0.36, 0.25, null], "900 K": [0.28, 0.28, 0.23, null]}, "highest_power_factor_over_relaxation_time_1e10_W_per_m_K2_s": {"300 K": 3.9, "600 K": 0.45, "900 K": 0.022}, "doping_at_that_power_factor_per_cm3": {"300 K": 5e+19, "600 K": 6e+20, "900 K": 6e+20}, "seebeck_coefficient_at_that_power_factor_microvolt_per_K": {"300 K": 24, "600 K": 9, "900 K": 2}, "overlap_of_these_bands_eV": 0.13}, "ground_state": {"method": "r²SCAN", "program": "dft", "energy_above_hull_meV_per_atom": 0, "magnetic_order": "none"}, "notes_on_the_results": {"notes": ["The undoped crystal's own electrons and holes change the coefficient by 10 μV/K or more up to 10²⁰ per cm³ at 300 K, up to 10²⁰ at 600 K and up to 10²⁰ at 900 K, and the second set's often at heavier doping and lower temperature too. Those values, of which some even have their sign reversed, hang on the overlap, and on giving electrons and holes the same relaxation time. r²SCAN can close a real gap. HSE06 gives these bands no gap.", "The bands have an overlap of 0.13 eV, against an overlap of 0.15 eV without spin–orbit coupling. A narrow gap or an overlap can change much with the method, and these results with it.", "Within 0.3 eV of their top, the valence bands have maxima at L (one valley). Valleys with a barrier of under 15 meV between them count as one.", "If the real crystal has a gap, even HSE06 may leave it too narrow or closed, since the structure was relaxed without one, which can move the bonds that set it.", "The undoped values hang on the overlap, and the coefficient above all on the assumption that electrons and holes have the same relaxation time. At 900 K the two sets disagree even in its sign, so the bands alone don't settle it.", "The values without an axis are for grains of all orientations side by side. It can conduct under 5% as well in the plane of a and b as it does at best, so the coefficient there is of little use, and a few carriers of the other sign can set it.", "The highest power factor is sought among the dopings of 10¹⁷ to 10²¹ per cm³ that give the coefficient the carriers' own sign, and leave the Fermi level within 0.5 eV of the overlap. At 300, 600 and 900 K its coefficient is under 100 μV/K in size, so the carriers' own conduction of heat would leave a poor thermoelectric.", "The remaining notes are on the crystal's structure and ground state.", "The ground state's bands, in r²SCAN, touch or overlap only slightly, and that functional can close a real gap."]}, "run_times": {"this_property": ["r²SCAN+SOC single point with band energies, 5 runs (14 atoms, 112 k-points): from 20 s (bands at 20 k-points) to 67 s (bands at 125 k-points) on 16 vCPUs (AMD EPYC), summing to 4.1 min.", "BoltzTraP2, band interpolation and Boltzmann transport (14 atoms, 11 bands, 410 irreducible k-points): 15 s on 4 vCPUs (Intel Xeon).", "BoltzTraP2, band interpolation and search for valleys (14 atoms, 11 bands, 410 irreducible k-points): 11 s on 4 vCPUs (Intel Xeon).", "Together these used 68 vCPU-minutes."]}}